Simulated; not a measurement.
{"formula": "Ca8CuAu2", "space_group": "Cm", "property": "orbital make-up of the electronic states", "method": {"name": "r²SCAN, with Löwdin's projections of the states", "program": "our DFT code", "known_error": "In our tests on 61 crystals, our DFT code and VASP agreed within 0.05 eV on a centre and 1 point on a share nine times in ten, but another choice of orbitals often changes a share by 10 to 60% of itself, and typically moves a centre by 0.1 eV, or by 0.3 for an early metal's d and 0.7 for a metal's p."}, "notes": ["Our DFT code projects the states on free atoms' orbitals, made orthogonal by Löwdin's method, and our own script averages over energy, so counts and shares are approximate.", "A shell's centre is the mean energy of the middle 80% of its filled states, over all its element's atoms, and its marks are the means around their 10% and 90% points. Its count includes its share of the bonds, so a formally empty shell has one too.", "Energies are from the Fermi level, and states are counted down to −12 eV. A shell may have gaps between its marks, so its centre is a mean and needn't be a level. Weight in a distant band can pull a mark far out, and the centre too.", "Densities of states are of both spins, and are converged to about 5%, except beside narrow peaks and in dips. Those at the Fermi level are averaged over about 0.1 eV, so beside a steep edge they take in its tail.", "The empty d shell of Ca is projected on for the shares, and not for the counts.", "The d shell of Ca is wide enough to take in part of the neighbours' states, so its weight at the Fermi level can be too high.", "These states are calculated without spin–orbit coupling, which would split Au 5d."], "caution": "Some of these results are doubtful; see the notes after them.", "values": {"filled_shells": {"Cu 3d": {"electrons_per_atom": 9.9, "centre_eV": -2.83, "lower_mark_eV": -2.9, "upper_mark_eV": -2.8}, "Au 5d": {"electrons_per_atom": 9.8, "centre_eV": -4.88, "lower_mark_eV": -5.1, "upper_mark_eV": -4.7}}, "states_at_the_fermi_level_per_eV_per_atom": 0.8, "mean_states_per_eV_per_atom_in_ranges_from_the_fermi_level": {"−1.5 to 0 eV": 0.5, "−0.3 to 0 eV": 0.73, "0 to 0.3 eV": 0.75, "0 to 1.5 eV": 1.07}, "shares_at_the_fermi_level_percent": {"Ca 3d": 57, "Au 5d": 1, "Cu 3d": 1, "the rest": 41}, "states_at_the_fermi_level_per_eV_per_atom_of_its_element": {"Ca 3d": 0.63, "Cu 3d": 0.047, "Au 5d": 0.04}}, "structure": {"cell": {"a": 9.034, "b": 13.147, "c": 6.294, "beta": 107.42}, "sites": [["Ca", "2a", 0, 0, 0], ["Ca", "2a", 0.2778, 0, 0.6196], ["Ca", "4b", 0.1347, 0.2834, 0.8021], ["Ca", "4b", 0.3415, 0.369, 0.396], ["Ca", "4b", 0.4334, 0.1324, 0.1962], ["Cu", "2a", 0.6402, 0, 0.9998], ["Au", "4b", 0.142, 0.1854, 0.3159]], "relaxed_in": "r²SCAN", "starting_structure": "a calculated one from the Alexandria database"}, "ground_state": {"method": "r²SCAN", "program": "our DFT code", "energy_above_hull_meV_per_atom": 89, "magnetic_order": "none"}, "notes_on_the_results": {"notes": ["Within 1.5 eV of the Fermi level the density of states, per eV and atom and averaged over about 0.1 eV, is highest (1.38) at +1.20 eV. Within 1.5 eV of the Fermi level it is lowest (0.37) at −1.30 eV.", "The rest of the states lies in shells that aren't named, such as most elements' outer s, or in no orbital, as between the atoms. At the Fermi level it is so large that the named shells are a poor description. Most metals' empty p shells aren't projected on, so their neighbours' counts and shares take in part of that weight."]}, "run_times": {"this_property": ["Our DFT code, r²SCAN single point with density of states, 2 runs (11 atoms, 150 k-points, 891-point k-mesh for the density of states): 69 s to 1.9 min each on 16 vCPUs.", "Of these, the runs added for the analysis of the shells (methods run: r²SCAN) used 18 vCPU-minutes.", "Of these, the runs added for the analysis of the Fermi level (methods run: r²SCAN) used 31 vCPU-minutes.", "A calculation may also rest on runs that weren't added for it."]}}